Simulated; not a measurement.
{"formula": "La2Rh4Ge3Sb", "space_group": "P-4m2", "property": "electric field gradients and quadrupole couplings", "method": {"name": "r²SCAN", "program": "dft", "known_error": "In our tests on 74 crystals, 83 quadrupole couplings of various elements lay typically 10% from the measured ones, and within 25% four times in five, though small ones can be far off."}, "notes": ["The gradients are for atoms at rest. Vzz is the tensor's principal value of largest size. A coupling is the size of eQVzz/h, for the isotope's tabulated quadrupole moment Q (Stone, IAEA, INDC(NDS)-0833, 2021). A site's number counts its element's sites in the structure's order.", "Spin–orbit coupling is left out, which can move the gradients at and beside Sb. In our tests it moved some heavy elements' by next to nothing, and Bi's in Bi₂Se₃ by over half."], "caution": "Some of these results are doubtful; see the notes after them.", "values": {"sites": {"La": {"Vzz_1e21_V_per_m2": 4.54, "asymmetry": 0.17, "isotope": "139La", "quadrupole_coupling_size_MHz": 22.6, "highest_NQR_line_MHz": 4.83}, "Rh1": {"Vzz_1e21_V_per_m2": 0.22, "asymmetry": 0.0}, "Rh2": {"Vzz_1e21_V_per_m2": 0.49, "asymmetry": 0.0}, "Rh3": {"Vzz_1e21_V_per_m2": 3.29, "asymmetry": 0.8}, "Ge1": {"Vzz_1e21_V_per_m2": -10.0, "asymmetry": 0.0, "isotope": "73Ge", "quadrupole_coupling_size_MHz": 47.6, "highest_NQR_line_MHz": 7.93}, "Ge2": {"Vzz_1e21_V_per_m2": -4.9, "asymmetry": 0.0, "isotope": "73Ge", "quadrupole_coupling_size_MHz": 23.2, "highest_NQR_line_MHz": 3.87}, "Sb": {"Vzz_1e21_V_per_m2": -16.8, "asymmetry": 0.0, "Vzz_axis": "along c", "isotope": "121Sb", "quadrupole_coupling_size_MHz": 220, "highest_NQR_line_MHz": 66.1}}}, "structure": {"cell": {"a": 4.355, "c": 10.202}, "sites": [["La", "2g", 0, 0.5, 0.2485], ["Rh", "1a", 0, 0, 0], ["Rh", "1b", 0.5, 0.5, 0], ["Rh", "2g", 0, 0.5, 0.634], ["Ge", "1c", 0.5, 0.5, 0.5], ["Ge", "2g", 0, 0.5, 0.8761], ["Sb", "1d", 0, 0, 0.5]], "relaxed_in": "r²SCAN", "starting_structure": "a calculated one from the Alexandria database"}, "ground_state": {"method": "r²SCAN", "program": "dft", "energy_above_hull_meV_per_atom": 57, "magnetic_order": "none"}, "notes_on_the_results": {"notes": ["By Löwdin's projections, Sb's p orbital along the axis of Vzz holds 1.21 electrons, and the two across it 1.03 each on average. These counts move charge from anions to cations, so they compare only between sites with like neighbours, and to about 0.03 electron. In our tests an imbalance of under 0.2 electron followed the gradient poorly.", "At La, Rh1, Rh2, Rh3, Ge1 and Ge2, a coarser mesh of k-points may change the gradient by up to a quarter, or by 0.04 × 10²¹ V/m² where it is small."]}, "run_times": {"this_property": ["r²SCAN single point with electric field gradients (10 atoms, 2,028 k-points): 27 s on 16 vCPUs (AMD EPYC).", "r²SCAN single point with electric field gradients (10 atoms, 968 k-points): 56 s on 4 vCPUs (AMD EPYC).", "r²SCAN single point (10 atoms, 486 k-points): 44 s on 4 vCPUs (AMD EPYC).", "Together these used 14 vCPU-minutes."]}}